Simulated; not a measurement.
{"formula": "Ca2Ag3Ga4Al", "space_group": "P-4m2", "property": "plasma frequency and Fermi velocity", "method": {"name": "r²SCAN", "program": "The DFT code and BoltzTraP2 26.3.1", "known_error": "In our tests on 28 metals, its plasma frequencies missed the measured ones by 13% in the median and were mostly too high, most of all in the magnets Fe and FeSn, at 1.7 and 2.6 times the measured."}, "notes": ["BoltzTraP2 interpolated the bands from 654 irreducible k-points. The sums over the Fermi surface are at 300 K, without spin–orbit coupling. The plasma frequency is Drude's, unscreened. All electrons are taken to have one mean free path λ, which isn't calculated. Correlations that make electrons heavier are left out."], "structure": {"cell": {"a": 4.203, "c": 11.468}, "sites": [["Ca", "2g", 0, 0.5, 0.2471], ["Ag", "1a", 0, 0, 0], ["Ag", "2g", 0, 0.5, 0.6405], ["Ga", "1c", 0.5, 0.5, 0.5], ["Ga", "1d", 0, 0, 0.5], ["Ga", "2g", 0, 0.5, 0.8622], ["Al", "1b", 0.5, 0.5, 0]], "relaxed_in": "r²SCAN", "starting_structure": "a calculated one from the Alexandria database"}, "values": {"plasma_frequency_eV": 5.82, "rms_fermi_velocity_1e5_m_per_s": 8.14, "resistivity_times_mean_free_path_1e-16_ohm_m2": 12.1, "lowest_plasma_frequency_eV": 4.91, "highest_plasma_frequency_eV": 6.23, "resistivity_times_mean_free_path_along_best_axis_1e-16_ohm_m2": 10.5, "resistivity_times_mean_free_path_along_worst_axis_1e-16_ohm_m2": 17.8}, "ground_state": {"method": "r²SCAN", "program": "dft", "energy_above_hull_meV_per_atom": 61, "magnetic_order": "none"}, "notes_on_the_results": {"notes": ["The plasma frequency is 6.23 eV in the ab plane and 4.91 along c, with a root mean square of 5.82. On their own k-mesh, these sums have 0.40 states per eV and atom at the Fermi level.", "The resistivity times λ is 10.5 × 10⁻¹⁶ Ω m² in the ab plane and 17.8 along c, with a harmonic mean of 12.1."]}, "run_times": {"this_property": ["r²SCAN single point with band energies (10 atoms, 256 k-points, bands at 50 k-points): 32 s on 4 vCPUs (AMD EPYC).", "r²SCAN single point with band energies, 6 runs (10 atoms, 256 k-points): from 14 s (bands at 105 k-points) to 31 s (bands at 320 k-points) on 16 vCPUs (AMD EPYC), summing to 2.5 min.", "BoltzTraP2, band interpolation and Boltzmann transport, 4 runs (10 atoms, 7 bands): from 7 s (50 irreducible k-points) to 14 s (654 irreducible k-points) on 4 vCPUs (AMD EPYC), summing to 41 s.", "Together these used 45 vCPU-minutes."]}}